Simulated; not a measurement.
{"formula": "Sc2ZnSn", "space_group": "P4/mmm", "property": "optical response and colour of a metal", "method": {"name": "r²SCAN", "program": "dft", "known_error": "In our tests on 21 metals, its reflectance near 633 nm missed the measured one by 4 percentage points in the median, but by 19 to 28 in copper, TiN and AuAl₂, and in an earlier test by 38 in VN."}, "notes": ["The spectrum is that of independent particles, without local fields or spin–orbit coupling. The free electrons' damping isn't calculated, but taken as 0.1 eV. The transitions between bands are smeared by 0.1 eV, and their lifetimes, which would smooth peaks and dips, are left out.", "A reflectance is a flat surface's at normal incidence, and the colour is that of its mirror reflection in daylight. They and ε are means over polarisations. The film is free-standing and has that mean ε, and the sunlight is AM1.5G. The sphere is far smaller than the wavelength, and a value for a range is a mean over photon energy. The dip is the lowest clear local minimum from 390 to 750 nm, and its place is only rough.", "These are the figures of the magnetic order that is given, and can change much with that order. The plasma energy and colour can be far off if the moments are false.", "The lowest plasmon is taken as the first energy at which ε₁ rises through zero with an ε₂ under 2, or under 5 if that zero is sharp. The strongest peak of energy loss can lie far higher. Over 8 eV ε₁ often grazes zero, so the plasmon can be many eV wide, and another zero could have counted. Its energy hasn't been tested against measurement.", "The remaining notes are on the crystal's structure and ground state.", "r²SCAN can give a metal moments that are too large, or that the real one lacks, and can choose the wrong order."], "caution": "The crystal's structure or ground state is in some doubt; see the notes after the results.", "values": {"unscreened_plasma_energy_of_free_electrons_eV": 4.06, "least_unscreened_plasma_energy_over_polarisations_eV": 3.59, "polarisation_of_plasmon_and_onset": "across c", "lowest_plasmon_eV": 14.04, "interband_onset_eV": null, "reflectance_percent": {"450 nm": 48, "550 nm": 44, "633 nm": 43, "650 nm": 43}, "permittivity_at_633_nm": {"ε1": 3.4, "ε2": 13}, "dip_in_reflectance": {"wavelength_nm": 600, "reflectance_percent": 42}, "interband_ε2": {"0.5 eV": 30, "0.75 eV": 20, "1 eV": 25, "1.25 eV": 22, "1.5 eV": 17, "2 eV": 13, "3 eV": 15, "5 eV": 11}, "colour_CIELAB": {"L*": 72, "a*": 0, "b*": -4, "C*": 4}, "sunlight_absorbed_by_an_opaque_piece_percent": 48, "daylight_through_a_10_nm_film_percent": 30, "width_of_hyperbolic_range_eV": 0.0, "absorption_of_a_small_sphere_in_water_um2_per_um3": {"400 to 700 nm": 15, "700 to 1350 nm": 7.4}, "mean_interband_ε2_from_800_to_2500_nm": 22}, "structure": {"cell": {"a": 4.434, "c": 4.152}, "sites": [["Sc", "2e", 0, 0.5, 0.5], ["Zn", "1a", 0, 0, 0], ["Sn", "1c", 0.5, 0.5, 0]], "relaxed_in": "r²SCAN", "starting_structure": "a calculated one from the Alexandria database"}, "ground_state": {"method": "r²SCAN", "program": "dft", "energy_above_hull_meV_per_atom": 99, "magnetic_order": "antiferromagnetic", "kind_of_order_is_decided_in_this_method": false}, "notes_on_the_results": {"notes": ["The free electrons' plasma energy is 4.06 eV (4.3 across c and 3.6 along c). The plasmon is given for light polarised across c, where the crystal conducts best. That polarisation's ε₁ first rises through zero at 0.92 eV, but with an ε₂ of 28 that is too damped to count as a plasmon. The lowest zero that is sharp, or has little loss, is the plasmon at 14.04 eV.", "Up to 8 eV, the mean ε₂ of the transitions between bands has local peaks of 16 at 2.8 eV and 12 at 4.8 eV. For light polarised across c, the ε₂ of the transitions between bands is already over 1 at 0.3 eV, the lowest energy that is looked at, so no onset is given. A clear window, in which it stays under 1 just above the plasmon, is looked for only where the plasmon lies under 5 eV.", "At 633 nm, depending on the polarisation, it reflects 45% across c and 39% along c, a contrast of 6 points.", "The absorption of a small sphere of it in water has no strong, clear peak between 0.5 and 5 eV, but rises to 43 μm² per μm³ by 5 eV. The sphere's plasmon needs ε₁ near −3.5 and a small ε₂.", "From 4.54 eV to 5.49 eV, ε₁ is negative for one polarisation and positive for another, and that is the widest of several such stretches. But to count as hyperbolic it has to be larger in size than ε₂ in both, and no such range is 0.05 eV wide. Within that stretch it comes nearest at 4.88 eV, where ε is −3.4 + 13i across c and 2.5 + 9.5i along c.", "The remaining notes are on the crystal's structure and ground state.", "The magnetic order is undecided, since the lowest states are too close to rank with confidence."]}, "run_times": {"this_property": ["r²SCAN single point with independent-particle optics (8 atoms, 1,280 k-points, 320-point k-mesh for the optics, 118 bands, k·p interpolation between the k-points, spin-polarised): 75 s on 16 vCPUs (Intel Xeon)."]}}